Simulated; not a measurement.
{"step": "C2H6* → 2 CH3*", "face": "Pt(111)", "about": "Part of a network of reactions for the thermal atomic layer deposition of Pt on itself. The slab was cut from the crystal at rev-vdW-DF2's lattice (a = 3.954 Å), and is 6.8 Å thick, with its lowest 50% of atoms held. In rev-vdW-DF2's tests of this slab with Cl, CO and an adatom, a finer k-mesh than the energies' moved an energy of adsorption by up to 0.02 eV (1.5%), a wider cell (where the site was the same) by 0.03 eV (1.7%), and more held layers by 0.04 eV (2.7%), where the percentages are of those energies' mean size.", "method": "Plane-wave PAW DFT in our DFT code. rev-vdW-DF2 made the structures and vibrations, from starts that learned potentials proposed, and r²SCAN+rVV10, optB88-vdW and RPBE are single points on those structures. optB88-vdW is close kin to rev-vdW-DF2, so their agreement shows little, and RPBE has no dispersion, so it binds large fragments too weakly. A star marks what is adsorbed. Each fragment is alone in its cell on a clean face, where a film that grows is crowded and rough. Energies are electronic, with no zero-point energy unless they say so. The slab is Pt76, with its lowest 38 atoms held, in a cell of 1.29 nm² by 25 Å, with a dipole correction. Its k-mesh is 2×2 shifted for structures and 3×3 shifted for energies, which are extrapolated from a Gaussian smearing of 0.2 eV. Each energy had a search for lower electronic states. rev-vdW-DF2's also tested for a magnet, and the other methods have spin only where it found one. Wavenumbers are with the slab held still, so by the reduced mass the stretch of a bond to one of its atoms is too low, by up to about half where that atom is much the lighter. Reactants and products are each at their lowest found, and apart, from runs that aren't among those timed here. Free molecules and solids were relaxed in rev-vdW-DF2 too, in cells and meshes of their own, and each method has one cutoff for them and the slab. Atoms count as bonded within 1.22 times the sum of their covalent radii plus 0.1 Å, and hollows of different stacking aren't told apart.", "search": "The learned potential PET-MAD began 18 scans and 40 guesses with the bonds half made, and refined the lowest, which it also tried at 24 other places. Another learned potential climbed from 32 copies of the lowest tops. DFT tried 2 of the lowest paths, and a lower one may exist. Moves between sites and conformers are taken to be faster than the step. One calculator jumped between all these structures, which is the likely cause of any warning on its trajectory's energy.", "known_errors": ["Against 15 barriers of small molecules on Ru, Rh, Ir and NiAl, derived from measurements (three are those of functionals that match molecular beams, one of them RPBE), the mean absolute error was 0.41 eV (46% of the mean size) in rev-vdW-DF2, 0.50 (55%) in r²SCAN+rVV10, 0.35 (39%) in optB88-vdW and 0.16 (18%) in RPBE. On average rev-vdW-DF2 put the 7 from the gas 0.56 eV (77%) too low, the 5 splittings on the surface 0.29 eV (31%) too low and the 3 recombinations 0.28 eV (22%) too high. In rev-vdW-DF2, 29 differences between them of over 0.2 eV (0.87 on average) were 58% off, and 86% had the right sign. So rev-vdW-DF2 missed our pass mark (0.2 eV and 25%, with differences under 50% off and 85% right in sign). RPBE met it. Trends between faces are barely tested. No measured case had a halogen, a precursor or a large ligand, or was on Mo or a silicide.", "A random 162 steps were searched again on PET-MAD alone, about three times as hard and from another seed. In rev-vdW-DF2 its top was over 0.1 eV lower (about 14% of a typical barrier) in 24, and that much higher in 11. Only 10 of the lower ones were converged saddles that lead to the products, and those were at most 0.5 eV lower.", "As a test of the program alone, VASP made r²SCAN+rVV10 single points on the same structures for 1099 steps of smaller fragments without spin. Its barriers differed from our DFT code's by a mean 0.004 eV (0.6% of their mean size), and by at most 0.03."], "outcome": "The top is a saddle that was converged on DFT's forces, with a negative curvature along its mode. DFT relaxations from its two sides gave the structures before and after it. Those could stop at 0.05 eV/Å, so either may be a shelf and no true minimum.", "top_above_the_reactants_eV": {"rev-vdW-DF2": 2.26, "r²SCAN+rVV10": 2.25, "optB88-vdW": 2.36, "RPBE": 2.65, "range": "0.40 eV, 17% of their mean size (0.11 eV without RPBE)"}, "top_above_the_free_molecule_eV": {"rev-vdW-DF2": 1.97, "r²SCAN+rVV10": 1.87, "optB88-vdW": 2.01, "RPBE": 2.86, "range": "0.99 eV, 45% of their mean size (0.14 eV without RPBE)", "signs": "agree"}, "reaction_energy_eV": {"rev-vdW-DF2": -0.06, "r²SCAN+rVV10": -0.21, "optB88-vdW": -0.04, "RPBE": 0.22, "range": "0.43 eV, 325% of their mean size (0.17 eV without RPBE)", "signs": "differ, but only by RPBE's"}, "rates": {"about": "By transition-state theory, at kT/h over the highest in free energy of the top and the two sides, with no tunnelling, diffusion or count of equivalent paths. Where two fragments meet, a constant is per site, and is to be multiplied by both coverages. The adsorbate's atoms vibrate harmonically on a rigid slab, with imaginary modes and those under 50 cm⁻¹ raised to that, which understates the entropy of what is loosely bound.", "°C": [200, 300, 400], "forward": {"rev-vdW-DF2_zero_point_change_to_the_top_eV": -0.13, "rev-vdW-DF2_prefactor_over_the_top_at_300_°C_per_s": "1.9e+11", "log10_rate_constant_per_s": {"rev-vdW-DF2": [-11.5, -7.5, -4.7], "r²SCAN+rVV10": [-11.4, -7.4, -4.6], "optB88-vdW": [-12.6, -8.4, -5.4], "RPBE": [-15.7, -10.9, -7.6], "range": [4.3, 3.5, 3.0], "range_without_RPBE": [1.2, 1.0, 0.8]}}, "backward": {"rev-vdW-DF2_zero_point_change_to_the_top_eV": -0.07, "rev-vdW-DF2_prefactor_over_the_top_at_300_°C_per_s": "3.4e+11", "log10_rate_constant_per_s": {"rev-vdW-DF2": [-12.5, -8.3, -5.4], "r²SCAN+rVV10": [-14.0, -9.6, -6.4], "optB88-vdW": [-13.4, -9.0, -6.0], "RPBE": [-13.7, -9.3, -6.2], "range": [1.5, 1.3, 1.0], "range_without_RPBE": [1.5, 1.3, 1.0]}}, "from_the_gas": {"about": "Of an ideal gas that is trapped at every collision, and then either leaves or takes this step, on 15 sites a nm².", "collisions_per_site_and_s_at_10_Pa": [15000.0, 13000.0, 12000.0], "log10_chance_per_collision": {"rev-vdW-DF2": [-22.8, -19.2, -16.6], "r²SCAN+rVV10": [-21.6, -18.2, -15.8], "optB88-vdW": [-23.2, -19.5, -16.9], "RPBE": [-32.2, -26.9, -23.2], "range": [10.6, 8.7, 7.4], "range_without_RPBE": [1.6, 1.3, 1.1]}}}, "in_rev-vdW-DF2": {"apart": {"C2H6*": "no bond to the slab", "CH3*": "C to 1 Pt"}, "along_the_path": {"before": {"eV_against_the_top_on_the_structures_mesh": -2.28, "parting_C1–C5_Å": 1.52, "bonded": "no bond to the slab"}, "top": {"eV_against_the_top_on_the_structures_mesh": 0.0, "parting_C1–C5_Å": 1.92, "bonded": "C to 1 Pt (×2)"}, "after": {"eV_against_the_top_on_the_structures_mesh": -1.06, "parting_C1–C5_Å": 2.71, "bonded": "C to 1 Pt (×2)"}}, "at_the_top": {"bonds_to_the_slab_Å": {"C1–Pt(s)": [2.23], "C5–Pt(s)": [2.26]}, "own_bonds_Å": {"C1–H2": 1.09, "C1–H3": 1.1, "C1–H4": 1.15, "C1–C5": 1.92, "C5–H6": 1.13, "C5–H7": 1.09, "C5–H8": 1.09}, "bader_charge_e": 0.14, "bader_charges_e": {"C1": -0.11, "H2": 0.06, "H3": 0.06, "H4": 0.06, "C5": -0.1, "H6": 0.06, "H7": 0.06, "H8": 0.06}, "work_function_eV": {"clean": 5.95, "with_it": 5.17}, "d_band_centre_of_the_bonded_atoms_when_clean_eV": -2.18, "largest_move_of_a_slab_atom_Å": 0.39, "wavenumbers_cm-1": "536i 95 112 120 215 250 305 323 768 796 865 893 1208 1231 1320 1337 1352 1379 2261 2456 2990 3003 3090 3101", "structure_Å": "C1 0.00 0.00 2.40; H2 -0.54 0.86 2.79; H3 0.53 -0.56 3.17; H4 0.87 0.41 1.78; C5 -1.36 -1.35 2.45; H6 -2.25 -1.72 1.86; H7 -0.80 -2.22 2.80; H8 -1.83 -0.79 3.27; Pt(s) -0.71 -0.68 0.39"}}, "notes": ["In RPBE the reactant lies above the free molecule at this structure, so that method's rates here mean little.", "No barrier was sought between the gas and its adsorbed state."], "run_times": ["a search for a fragment's poses with the learned potential PET-MAD (84 atoms): 431 s on 16 vCPUs (Intel Xeon).", "a search for a step's saddles with the learned potential PET-MAD (84 atoms): 2,972 s on 16 vCPUs (Intel Xeon).", "rev-vdW-DF2 search for a saddle and its ends in our DFT code, with the learned potential PET-MAD choosing the steps (84 atoms): 3,145 s on 16 vCPUs (Intel Xeon).", "rev-vdW-DF2 relaxation of a slab in our DFT code (76 atoms): 85 s on 16 vCPUs (Intel Xeon).", "rev-vdW-DF2 single point on a slab in our DFT code, with a search for lower electronic states, 3 runs (76 to 84 atoms): 26 to 482 s each on 16 vCPUs (AMD EPYC).", "r²SCAN+rVV10 single point on a slab in our DFT code, with a search for lower electronic states, 2 runs (76 to 84 atoms): 201 to 615 s each on 16 vCPUs (AMD EPYC, Intel Xeon).", "optB88-vdW single point on a slab in our DFT code, with a search for lower electronic states, 2 runs (76 to 84 atoms): 106 to 165 s each on 16 vCPUs (AMD EPYC, Intel Xeon).", "RPBE single point on a slab in our DFT code, with a search for lower electronic states, 2 runs (76 to 84 atoms): 88 to 156 s each on 16 vCPUs (Intel Xeon).", "searches for saddles and their ends with a learned potential, and not DFT (84 atoms): 23 s on one shared H100.", "rev-vdW-DF2 force constants of an adsorbate by finite differences in our DFT code, 2 runs (84 atoms): 862 to 1,732 s each on 16 vCPUs (Intel Xeon)."]}